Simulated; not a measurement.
{"formula": "GaAs", "space_group": "F-43m", "property": "the gap, split-off energies, and Rashba and valley splittings of an insulator", "method": {"name": "a study of the band edges with spin–orbit coupling, starting from the crystal as relaxed in r²SCAN", "program": "dft", "settings": {"functional": "r2SCAN"}, "run_in": "r²SCAN with spin–orbit coupling", "as_run": ["The DFT code calculated the crystal again in r²SCAN with spin–orbit coupling, self-consistently and with no atom moved."], "in_general": "The DFT code finds the band edges self-consistently with spin–orbit coupling, on the ground state's structure. A Rashba or other linear coefficient is half the slope at which the spins' branches part, from where time reversal joins them. In r²SCAN, split-off energies lie typically 5% under the measurements in Carrier and Wei (arXiv:cond-mat/0403409). One giant Rashba splitting matches Sakano's photoemission (arXiv:1205.3005). The gaps are too narrow. The DFT code gives the levels and spins. Our own scripts take their differences and slopes, and take the crystal field out of a split-off energy by Hopfield's model."}, "notes": ["The DFT code calculated the crystal again in r²SCAN with spin–orbit coupling, self-consistently and with no atom moved."], "structure": {"cell": {"a": 5.666}, "sites": [["Ga", "4a", 0, 0, 0], ["As", "4c", 0.25, 0.25, 0.25]], "relaxed_in": "r²SCAN", "starting_structure": "a measured one from the Crystallography Open Database"}, "values": {"band_gap_with_spin–orbit_coupling_in_r²SCAN_in_eV": 0.86, "split-off_energy_of_the_valence_edge_in_r²SCAN_in_eV": 0.326, "spin_splitting_at_the_valence_edge_in_r²SCAN_in_meV": 0, "linear_coefficient_of_the_valence_edge's_spin_splitting_in_r²SCAN_in_eV_Å": null, "share_of_Rashba's_pattern_in_the_valence_edge's_spins_in_r²SCAN_in_%": null, "share_of_the_valence_edge's_spins_on_one_axis_in_r²SCAN_in_%": null, "overall_share_of_the_valence_edge's_spins_on_one_axis_in_r²SCAN_in_%": null, "split-off_energy_of_the_conduction_edge_in_r²SCAN_in_eV": null, "spin_splitting_at_the_conduction_edge_in_r²SCAN_in_meV": 0, "linear_coefficient_of_the_conduction_edge's_spin_splitting_in_r²SCAN_in_eV_Å": 0.0, "share_of_Rashba's_pattern_in_the_conduction_edge's_spins_in_r²SCAN_in_%": 0, "share_of_the_conduction_edge's_spins_on_one_axis_in_r²SCAN_in_%": null, "overall_share_of_the_conduction_edge's_spins_on_one_axis_in_r²SCAN_in_%": null, "valley_splitting_of_the_valence_edge_in_r²SCAN_in_meV": 0}, "notes_on_the_results": {"notes": ["Band gap with the coupling: 0.86 eV, direct, at Γ, against 0.96 eV without it.", "Without the coupling, the valence edge at Γ is a threefold level. With it, the edge there is fourfold, counting spins, and a twofold level lies 326 meV lower, which is the split-off energy.", "Without the coupling, the conduction edge isn't a threefold level that lies clear of the other bands, so it gets no split-off energy.", "Spins at the valence edge: the band's two branches lie within 1 meV of each other. At Γ the level is fourfold, or nearly, so no one linear coefficient describes it.", "Spins at the conduction edge: the band's two branches lie within 1 meV of each other. Near Γ they have no splitting that is linear in k, or one with a coefficient under 0.05 eV Å."]}, "run_times": {"this_calculation": ["r²SCAN+SOC single point with band energies (2 atoms, 7×7×7 k-mesh, with a search for the band edges over many further k-points): 23 s on 4 vCPUs (Intel Xeon)."]}}